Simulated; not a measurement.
{"formula": "Y3O", "space_group": "R-3c", "property": "orbital make-up of the electronic states", "method": {"name": "r²SCAN, with Löwdin's projections of the states", "program": "our DFT code", "known_error": "In our tests on 61 crystals, our DFT code and VASP agreed within 0.05 eV on a centre and 1 point on a share nine times in ten, but another choice of orbitals often changes a share by 10 to 60% of itself, and typically moves a centre by 0.1 eV, or by 0.3 for an early metal's d and 0.7 for a metal's p."}, "notes": ["Our DFT code projects the states on free atoms' orbitals, made orthogonal by Löwdin's method, and our own script averages over energy, so counts and shares are approximate.", "A shell's centre is the mean energy of the middle 80% of its filled states, over all its element's atoms, and its marks are the means around their 10% and 90% points. Its count includes its share of the bonds, so a formally empty shell has one too.", "What a shell has below the lowest energy that is counted, as in the 2s bands of N, O and F, is left out, so its count can be short.", "Energies are from the Fermi level, and states are counted down to −12 eV. A shell may have gaps between its marks, so its centre is a mean and needn't be a level. Weight in a distant band can pull a mark far out, and the centre too.", "Densities of states are of both spins, and are converged to about 5%, except beside narrow peaks and in dips. Those at the Fermi level are averaged over about 0.1 eV, so beside a steep edge they take in its tail.", "The rest of the states lies in shells that aren't named, such as most elements' outer s, or in no orbital, as between the atoms. Most metals' empty p shells aren't projected on, so their neighbours' counts and shares take in part of that weight.", "The d shell of Y is wide enough to take in part of the neighbours' states, so its weight in the filled states and at the Fermi level can be too high.", "The remaining notes are on the crystal's structure and ground state.", "r²SCAN can give a metal moments that are too large, or that the real one lacks, and can choose the wrong order."], "values": {"filled_shells": {"Y 4d": {"electrons_per_atom": 1.9, "centre_eV": -1.57, "lower_mark_eV": -5.5, "upper_mark_eV": -0.3}, "O 2p": {"electrons_per_atom": 4.9, "centre_eV": -5.8, "lower_mark_eV": -6.3, "upper_mark_eV": -5.0}}, "states_at_the_fermi_level_per_eV_per_atom": 0.81, "mean_states_per_eV_per_atom_in_ranges_from_the_fermi_level": {"−1.5 to 0 eV": 0.73, "−0.3 to 0 eV": 0.52, "0 to 0.3 eV": 0.8, "0 to 1.5 eV": 0.91}, "shares_at_the_fermi_level_percent": {"Y 4d": 87, "O 2p": 2, "the rest": 11}, "states_at_the_fermi_level_per_eV_per_atom_of_its_element": {"Y 4d": 0.94, "O 2p": 0.05}}, "structure": {"cell": {"a": 6.139, "c": 17.134}, "sites": [["Y", "18e", 0.3482, 0, 0.25], ["O", "6b", 0, 0, 0]], "relaxed_in": "r²SCAN", "starting_structure": "a calculated one from the Alexandria database"}, "ground_state": {"method": "r²SCAN", "program": "our DFT code", "energy_above_hull_meV_per_atom": 99, "magnetic_order": "antiferromagnetic"}, "notes_on_the_results": {"notes": ["Within 1.5 eV of the Fermi level the density of states, per eV and atom and averaged over about 0.1 eV, is highest (1.43) at +1.30 eV. Within 1.5 eV of the Fermi level it is lowest (0.29) at −0.35 eV."]}, "run_times": {"this_property": ["Our DFT code, r²SCAN single point with density of states, 2 runs (16 atoms, 7×7×7 k-mesh, 13×13×13 k-mesh for the density of states, spin-polarised): 3.5 to 4.0 min each on 16 vCPUs (AMD EPYC)."]}}